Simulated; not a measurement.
{"formula": "Ca7H12I2", "space_group": "P-6", "property": "refractive index and optical absorption", "method": {"name": "r²SCAN by independent particles, moved to HSE06's gap, without excitons, local fields, phonons or spin–orbit coupling", "program": "dft", "known_error": "In our tests on 54 crystals with direct gaps over 1.2 eV, it missed the refractive index measured below the gap by 3% on average, while Abbe numbers were about a quarter too high, and absorption near the edge was often only half the measured."}, "notes": ["If p, d or f levels of I form a band edge, spin–orbit coupling mixes them, which can brighten a weak or forbidden transition, though not one that parity forbids, and can shrink the spread between polarisations.", "The onsets rest on HSE06's gap, which is too narrow in such halides, and leave out excitons, which lower a real edge and so take back part of that error. In our tests on five, that gap lay from 1.5 eV under the measured edge of absorption to 0.3 above it.", "The remaining notes are on the crystal's structure and ground state.", "The gap in r²SCAN is typically 20 to 30% too narrow, by our tests."], "caution": "Some of these results are doubtful; see the notes after them.", "structure": {"cell": {"a": 9.623, "c": 3.83}, "sites": [["Ca", "1a", 0, 0, 0], ["Ca", "3j", 0.3982, 0.0837, 0], ["Ca", "3k", 0.0947, 0.7171, 0.5], ["H", "3j", 0.1206, 0.2682, 0], ["H", "3j", 0.4178, 0.3598, 0], ["H", "3k", 0.0481, 0.4347, 0.5], ["H", "3k", 0.2079, 0.1056, 0.5], ["I", "1c", "1/3", "2/3", 0], ["I", "1f", "2/3", "1/3", 0.5]], "relaxed_in": "r²SCAN", "starting_structure": "a guess, made by putting other elements into another crystal's structure, and relaxing or resizing it with learned potentials"}, "values": {"refractive_index_at_long_wavelengths": 2.07, "electronic_permittivity": 4.27, "refractive_index_at_589_nm": 2.15, "refractive_index_at_589_nm_by_polarisation": {"across c": 2.16, "along c": 2.12}, "birefringence_at_long_wavelengths": 0.024, "birefringence_at_589_nm": 0.035, "abbe_number": 19, "onset_of_direct_absorption_at_1_per_μm_eV": 4.59, "onset_above_band_gap_eV": 0.4, "onset_of_direct_absorption_at_10_per_μm_eV": 4.82, "direct_absorption_at_589_nm_per_μm": 0, "efficiency_of_an_ideal_solar_cell_0.5_μm_thick_by_direct_absorption_percent": 0.0}, "ground_state": {"method": "r²SCAN", "program": "dft", "energy_above_hull_meV_per_atom": 47, "magnetic_order": "none"}, "notes_on_the_results": {"notes": ["Every transition is moved up by 0.59 eV, which makes the least direct gap 4.57 eV, as in HSE06. The band gap in HSE06 is 4.19 eV, and without phonons nothing is absorbed between the two.", "The transition across r²SCAN's least direct gap, at M, is weak: its Kane energy 2|p|²/m is 0.03 eV, as a mean over polarisations (0.04 across c and 0.00 along c). The first transition at that point whose mean Kane energy is 1 eV or more lies 0.24 eV higher.", "Some polarisation reaches 1 per μm at 4.58 eV, and at 4.79 eV all of them do, a spread of 0.21 eV. By axis, it is first reached at 4.58 eV across c and 4.79 eV along c.", "Up to 12 eV, the mean ε₂, smoothed by 0.1 eV, has a peak of 10 at 5.9 eV.", "Spin–orbit coupling, which is left out, narrows the least direct gap by 0.05 eV, and may move the onsets by as much."]}, "run_times": {"this_property": ["HSE06 single point with band energies (21 atoms, 20 k-points, bands at 5 k-points): 36 s on 16 vCPUs (Intel Xeon).", "r²SCAN single point with independent-particle optics (21 atoms, 72 k-points, 158 bands, k·p interpolation between the k-points): 1.7 min on 4 vCPUs (Intel Xeon).", "r²SCAN single point with independent-particle optics (21 atoms, 72 k-points, 1 k-point for the optics, 73 empty bands): 47 s on 4 vCPUs (Intel Xeon).", "Together these used 20 vCPU-minutes."]}}